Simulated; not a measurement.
{"formula": "CdS", "space_group": "R3m", "property": "Seebeck coefficient against doping and temperature", "of": {"carriers": "holes"}, "method": {"name": "Boltzmann equation at a constant relaxation time, on HSE06's bands with spin–orbit coupling, as our own script fitted them to its levels and r²SCAN's", "program": "The DFT code and BoltzTraP2 26.3.1", "known_error": "In our only tests with gaps over 1 eV in r²SCAN, on three oxides and TiCoSb, whose gaps reach 2.2 eV, it fell short of all 14 measured coefficients, typically by a third. Our checks add no k-points between the lines that a note describes, so a value can occasionally be off by several times what they show, above all where many bands cross near an edge, as in a supercell."}, "notes": ["Each mass is that of one parabolic band with as many holes and the same conductivity or Seebeck coefficient.", "The values without an axis are for grains of all orientations side by side.", "While one sign of carrier conducts, the coefficient depends on how the relaxation time changes with energy, and not on its length. The second set of values has scattering in proportion to the density of states, which in doped crystals missed measurements by more, nearly always falling short, and sometimes had the wrong sign.", "Doping only moves the Fermi level in the static crystal's bands, which is crude at 10²¹ per cm³. Phonon drag and polarons are left out, and whether the crystal can be so doped or so heated isn't calculated.", "The remaining notes are on the crystal's structure and ground state.", "The gap in r²SCAN+rVV10 is typically 20 to 30% too narrow, by our tests."], "caution": "Some of these results are doubtful; see the notes after them.", "structure": {"cell": {"a": 4.14, "c": 40.48}, "sites": [["Cd", "3a", 0, 0, 0], ["Cd", "3a", 0, 0, 0.1667], ["Cd", "3a", 0, 0, 0.4167], ["Cd", "3a", 0, 0, 0.5833], ["S", "3a", 0, 0, 0.0626], ["S", "3a", 0, 0, 0.2293], ["S", "3a", 0, 0, 0.4794], ["S", "3a", 0, 0, 0.646]], "relaxed_in": "r²SCAN+rVV10", "starting_structure": "a calculated one from the Alexandria database"}, "values": {"net_doping_per_cm3": [1e+18, 1e+19, 1e+20, 1e+21], "seebeck_coefficient_microvolt_per_K": {"300 K": [564, 368, 190, 65], "600 K": [673, 475, 282, 115], "900 K": [730, 532, 336, 155]}, "seebeck_coefficient_with_scattering_by_density_of_states_microvolt_per_K": {"300 K": [491, 296, 125, 41], "600 K": [603, 406, 218, 77], "900 K": [666, 468, 275, 109]}, "seebeck_coefficient_by_axis_microvolt_per_K": {"a": {"300 K": [563, 367, 188, 66], "600 K": [674, 476, 284, 118], "900 K": [733, 535, 339, 159]}, "c": {"300 K": [567, 371, 193, 61], "600 K": [671, 473, 279, 108], "900 K": [724, 525, 329, 146]}}, "conductivity_over_relaxation_time_1e18_per_ohm_m_s": {"300 K": [0.026, 0.26, 2.5, 24], "600 K": [0.025, 0.25, 2.4, 24], "900 K": [0.024, 0.24, 2.4, 23]}, "conductivity_over_relaxation_time_by_axis_1e18_per_ohm_m_s": {"a": {"300 K": [0.027, 0.27, 2.6, 25], "600 K": [0.026, 0.26, 2.5, 25], "900 K": [0.025, 0.25, 2.5, 24]}, "c": {"300 K": [0.024, 0.23, 2.3, 22], "600 K": [0.023, 0.23, 2.3, 21], "900 K": [0.021, 0.21, 2.1, 20]}}, "fermi_level_below_the_valence_band_top_eV": {"300 K": [-0.1, -0.04, 0.04, 0.19], "600 K": [-0.26, -0.14, -0.01, 0.17], "900 K": [-0.45, -0.27, -0.09, 0.15]}, "conductivity_mass_in_electron_masses": {"300 K": [1.1, 1.1, 1.1, 1.2], "600 K": [1.1, 1.1, 1.2, 1.2], "900 K": [1.2, 1.2, 1.2, 1.2]}, "seebeck_mass_in_electron_masses": {"300 K": [1.7, 1.7, 1.9, 2.2], "600 K": [2.0, 2.0, 2.1, 2.1], "900 K": [2.1, 2.1, 2.1, 2.1]}, "highest_power_factor_over_relaxation_time_1e10_W_per_m_K2_s": {"300 K": 11, "600 K": 32, "900 K": 55}, "doping_at_that_power_factor_per_cm3": {"300 K": 4e+20, "600 K": 7e+20, "900 K": 1e+21}, "seebeck_coefficient_at_that_power_factor_microvolt_per_K": {"300 K": 109, "600 K": 135, "900 K": 155}, "gap_of_these_bands_eV": 2.17}, "ground_state": {"method": "r²SCAN+rVV10", "program": "dft", "energy_above_hull_meV_per_atom": 0, "magnetic_order": "none"}, "notes_on_the_results": {"notes": ["The bands are r²SCAN's, corrected by a fit to HSE06's own levels at 46 k-points. Near the edges the fit misses a point that is left out of it by about 3 meV, on average.", "The bands have a gap of 2.17 eV, against a gap of 1.60 eV in r²SCAN with spin–orbit coupling.", "The sums count the calculated bands' states within 1.2 eV of the band edges, with BoltzTraP2's limit on the Fermi function's argument (fd._FD_XMAX) set to 60. For the second set, our script finds the mean squared velocity at each energy in bins of 0.005 meV, on up to eight randomly shifted k-meshes.", "BoltzTraP2 interpolated the bands from 734 k-points that symmetry leaves distinct, and misses further points near the edges by about 1 meV. The crystal's lattice planes lie up to 13.5 Å apart, so each k-point near a band edge was put on a line of 16 across the zone, at right angles to those planes. As a check, the sums were repeated with lines of half as many, and with a Fourier series that is smoother from one line to the next, each time with other random shifts. That changes the given tables of Seebeck coefficients and conductivities by 3% or less, with a coefficient's size taken as at least 86 μV/K and at most 500.", "The highest power factor is sought among the dopings of 10¹⁷ to 10²¹ per cm³ that give the coefficient the carriers' own sign, and leave the Fermi level within 0.5 eV of the gap. At 900 K it is still rising at one of those limits."]}, "run_times": {"this_property": ["r²SCAN single point, 2 runs (8 atoms): 9 s (64 k-points) and 14 s (196 k-points) on 4 vCPUs (AMD EPYC).", "r²SCAN single point with band energies, 2 runs (8 atoms, 64 k-points): 7 s (bands at 3 k-points) and 13 s (bands at 41 k-points) on 4 vCPUs (AMD EPYC).", "r²SCAN+SOC single point with band energies, 3 runs (8 atoms, 64 k-points): from 9 s (bands at 24 k-points) to 18 s (bands at 56 k-points) on 16 vCPUs (AMD EPYC), summing to 41 s.", "r²SCAN+SOC single point with band energies, 3 runs (8 atoms, 64 k-points): from 19 s (bands at 8 k-points) to 22 s (bands at 4 k-points) on 4 vCPUs (Intel Xeon), summing to 62 s.", "Gaussian-process model of a hybrid's correction to the bands, 3 runs: 1 s each on 4 vCPUs (AMD EPYC), summing to 3 s.", "HSE06+SOC single point with band energies, 2 runs (8 atoms, 16 k-points, light settings): 2.6 min (bands at 23 k-points) and 3.4 min (bands at 19 k-points) on 16 vCPUs (AMD EPYC).", "r²SCAN+SOC single point with band energies, 5 runs (8 atoms, 64 k-points, bands at 127 k-points): 70 to 81 s each on 16 vCPUs (Intel Xeon), summing to 6.3 min.", "BoltzTraP2, band interpolation and Boltzmann transport, 3 runs (8 atoms, 24 bands): from 59 s to 70 s (both of those: 734 irreducible k-points) on 4 vCPUs (AMD EPYC), summing to 3.2 min.", "Together these used 3.8 vCPU-hours."]}}